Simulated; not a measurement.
{"formula": "Ag2GeBr4", "space_group": "Fdd2", "property": "spin–orbit splittings at the band edges", "method": {"name": "r²SCAN with spin–orbit coupling", "program": "dft", "known_error": "In our tests on 11 semiconductors with no atom heavier than tellurium, r²SCAN's split-off energies were typically 5% under the measured ones (in Carrier and Wei, arXiv:cond-mat/0403409), while its gaps are usually too narrow, and its spin splittings have had only one test against measurement (Sakano et al., arXiv:1205.3005)."}, "notes": ["The bands, and so the gap, were made self-consistent with spin–orbit coupling, with no atom moved.", "Coordinates of k are in the reciprocal axes of the conventional cell.", "The remaining notes are on the crystal's structure and ground state.", "r²SCAN+rVV10 puts Cu's and Ag's filled d levels too high, so such a compound's gap is typically 1 to 2 eV too narrow, and can close."], "caution": "The crystal's structure or ground state is in some doubt; see the notes after the results.", "structure": {"cell": {"a": 13.21, "b": 14.013, "c": 8.128}, "sites": [["Ag", "16b", 0.014, 0.2503, 0], ["Ge", "8a", 0, 0, 0.2757], ["Br", "16b", 0.1247, 0.4218, 0.989], ["Br", "16b", 0.1249, 0.4121, 0.5002]], "relaxed_in": "r²SCAN+rVV10", "starting_structure": "a calculated one from the Alexandria database"}, "values": {"r²SCAN_gap_without_the_coupling_eV": 2.36, "r²SCAN_gap_with_the_coupling_eV": 2.32, "valence_top_at": "Γ", "conduction_bottom_at": "near k = (0.33, 0, 0)", "valence_spin_splitting_meV": 0, "valence_spin_splitting_coefficient_α_eV_Å": "under 0.05", "conduction_spin_splitting_meV": 13}, "ground_state": {"method": "r²SCAN+rVV10", "program": "dft", "energy_above_hull_meV_per_atom": 27, "magnetic_order": "none"}, "notes_on_the_results": {"notes": ["Without the coupling, neither edge is a threefold level that lies clear of the other bands, so no split-off energy is given.", "Spins at the valence edge: the band's two branches lie within 1 meV of each other. Near Γ they have no splitting that is linear in k, or one with a coefficient under 0.05 eV Å. The fit gives about 0.016, which is too small to be resolved here.", "Spins at the conduction edge: the band's two branches lie 13 meV apart. The edge lies 0.159 Å⁻¹ from Γ, where time reversal makes them meet, and 146 meV lower than the band there. That is more than the splitting, so the edge has been moved by something else, and no linear coefficient describes it. Close to Γ the band's branches part by 2αk, with α of 0.14 eV Å along [1 0 0] and next to nothing across it, which doesn't count as the edge's.", "The remaining notes are on the crystal's structure and ground state.", "The crystal's relaxation moved far from the starting structure."]}, "run_times": {"this_property": ["r²SCAN single point, 2 runs (14 atoms): 7 s (3×3×3 k-mesh) and 17 s (5×5×5 k-mesh) on 4 vCPUs (AMD EPYC).", "r²SCAN single point with band energies (14 atoms, 3×3×3 k-mesh, bands at 65 k-points): 7 s on 16 vCPUs (AMD EPYC).", "r²SCAN single point with band energies (14 atoms, 3×3×3 k-mesh, bands at 21 k-points): 19 s on 4 vCPUs (AMD EPYC).", "r²SCAN+SOC single point with band energies (14 atoms, 3×3×3 k-mesh, with a search for the band edges over many further k-points): 2.4 min on 16 vCPUs (Intel Xeon).", "Together these used 43 vCPU-minutes."]}}